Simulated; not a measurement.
{"formula": "Nb2FeRu5B2", "space_group": "P4/mbm", "property": "electric field gradients and quadrupole couplings", "method": {"name": "r²SCAN", "program": "dft", "known_error": "In our tests on 74 crystals, none a known magnet or with a U, 83 quadrupole couplings lay typically 10% from the measured ones, but small ones can be far off, and in four salts with nearly degenerate d orbitals Fe's Mössbauer splittings were mostly 1.6 to 3 times too large."}, "notes": ["The gradients are for atoms at rest. Vzz is the tensor's principal value of largest size. A coupling is the size of eQVzz/h, for the isotope's tabulated quadrupole moment Q (Stone, IAEA, INDC(NDS)-0833, 2021). A site's number counts its element's sites in the structure's order.", "The gradients are those of the magnetic state, whose order, uneven filling of the orbitals or slight distortion can give a site a gradient or an asymmetry that the structure's symmetry forbids. Where it makes a site's atoms differ, the largest is given. An NQR line leaves out the hyperfine field of that order, which would split it.", "The remaining notes are on the crystal's structure and ground state.", "r²SCAN can give a metal moments that are too large, or that the real one lacks, and can choose the wrong order."], "caution": "Some of these results are doubtful; see the notes after them.", "structure": {"cell": {"a": 9.225, "c": 2.984}, "sites": [["Nb", "4g", 0.1764, 0.6764, 0], ["Fe", "2a", 0, 0, 0], ["Ru", "2c", 0, 0.5, 0.5], ["Ru", "8j", 0.0713, 0.2141, 0.5], ["B", "4g", 0.3752, 0.8752, 0]], "relaxed_in": "r²SCAN", "starting_structure": "a calculated one from the Alexandria database"}, "values": {"sites": {"Nb": {"Vzz_1e21_V_per_m2": 3.58, "asymmetry": 0.36, "isotope": "93Nb", "quadrupole_coupling_size_MHz": 27.7, "highest_NQR_line_MHz": 4.57}, "Fe": {"Vzz_1e21_V_per_m2": -0.8, "asymmetry": 0.0}, "Ru1": {"Vzz_1e21_V_per_m2": -5.14, "asymmetry": 0.8, "isotope": "101Ru", "quadrupole_coupling_size_MHz": 57.2, "highest_NQR_line_MHz": 15.6}, "Ru2": {"Vzz_1e21_V_per_m2": -1.85, "asymmetry": 0.31, "isotope": "101Ru", "quadrupole_coupling_size_MHz": 20.6, "highest_NQR_line_MHz": 6.06}, "B": {"Vzz_1e21_V_per_m2": 0.19, "asymmetry": 0.64, "Vzz_axis": "at right angles to c", "isotope": "11B", "quadrupole_coupling_size_MHz": 0.19, "highest_NQR_line_MHz": 0.101}}}, "ground_state": {"method": "r²SCAN", "program": "dft", "energy_above_hull_meV_per_atom": 0, "magnetic_order": "antiferromagnetic"}, "notes_on_the_results": {"notes": ["By Löwdin's projections, B's p orbital along the axis of Vzz holds 0.89 electrons, and the two across it 0.88 each on average. These counts move charge from anions to cations, so they compare only between sites with like neighbours, and to about 0.03 electron. In our tests an imbalance of under 0.2 electron followed the gradient poorly.", "At Nb, Fe, Ru1 and Ru2, a coarser mesh of k-points may change the gradient by up to a quarter, or by 0.04 × 10²¹ V/m² where it is small."]}, "run_times": {"this_property": ["r²SCAN single point with electric field gradients, 2 runs (20 atoms, spin-polarised): 49 s (352 k-points) and 59 s (700 k-points) on 16 vCPUs.", "r²SCAN single point (20 atoms, 352 k-points, spin-polarised): 42 s on 16 vCPUs (AMD EPYC).", "Together these used 40 vCPU-minutes."]}}